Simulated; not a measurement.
{"formula": "Sc10Sn4N3", "space_group": "I4/mmm", "property": "optical response and colour of a metal", "method": {"name": "r²SCAN", "program": "dft", "known_error": "In our tests on 21 metals, its reflectance near 633 nm missed the measured one by 4 percentage points in the median, but by 19 to 28 in copper, TiN and AuAl₂, and in an earlier test by 38 in VN."}, "notes": ["The spectrum is that of independent particles, without local fields or spin–orbit coupling. The free electrons' damping isn't calculated, but taken as 0.1 eV. The transitions between bands are smeared by 0.1 eV, and their lifetimes, which would smooth peaks and dips, are left out.", "A reflectance is a flat surface's at normal incidence, and the colour is that of its mirror reflection in daylight. They and ε are means over polarisations. The film is free-standing and has that mean ε, and the sunlight is AM1.5G. The sphere is far smaller than the wavelength, and a value for a range is a mean over photon energy. The dip is the lowest clear local minimum from 390 to 750 nm, and its place is only rough.", "The lowest plasmon is taken as the first energy at which ε₁ rises through zero with an ε₂ under 2, or under 5 if that zero is sharp. The strongest peak of energy loss can lie far higher. Over 8 eV ε₁ often grazes zero, so the plasmon can be many eV wide, and another zero could have counted. Its energy hasn't been tested against measurement."], "structure": {"cell": {"a": 4.419, "c": 32.688}, "sites": [["Sc", "4c", 0, 0.5, 0], ["Sc", "4e", 0, 0, 0.068], ["Sc", "4e", 0, 0, 0.2057], ["Sc", "8g", 0, 0.5, 0.1362], ["Sn", "4e", 0, 0, 0.2981], ["Sn", "4e", 0, 0, 0.4319], ["N", "2a", 0, 0, 0], ["N", "4e", 0, 0, 0.1368]], "relaxed_in": "r²SCAN", "starting_structure": "a guess, made by putting other elements into a known structure and scaling its cell"}, "values": {"unscreened_plasma_energy_of_free_electrons_eV": 2.56, "least_unscreened_plasma_energy_over_polarisations_eV": 1.58, "polarisation_of_plasmon_and_onset": "across c", "lowest_plasmon_eV": 14.81, "interband_onset_eV": null, "reflectance_percent": {"450 nm": 38, "550 nm": 40, "633 nm": 43, "650 nm": 43}, "permittivity_at_633_nm": {"ε1": 3.9, "ε2": 13}, "dip_in_reflectance": {"wavelength_nm": 420, "reflectance_percent": 38}, "interband_ε2": {"0.5 eV": 28, "0.75 eV": 15, "1 eV": 20, "1.25 eV": 24, "1.5 eV": 18, "2 eV": 13, "3 eV": 11, "5 eV": 8.6}, "colour_CIELAB": {"L*": 70, "a*": 0, "b*": 3, "C*": 3}, "sunlight_absorbed_by_an_opaque_piece_percent": 54, "daylight_through_a_10_nm_film_percent": 34, "width_of_hyperbolic_range_eV": 0.0, "absorption_of_a_small_sphere_in_water_um2_per_um3": {"400 to 700 nm": 16, "700 to 1350 nm": 6.4}, "mean_interband_ε2_from_800_to_2500_nm": 20}, "ground_state": {"method": "r²SCAN", "program": "dft", "energy_above_hull_meV_per_atom": 12, "magnetic_order": "none"}, "notes_on_the_results": {"notes": ["The free electrons' plasma energy is 2.56 eV (2.9 across c and 1.6 along c). The plasmon is given for light polarised across c, where the crystal conducts best. That polarisation's ε₁ first rises through zero at 0.58 eV, but with an ε₂ of 20 that is too damped to count as a plasmon. The lowest zero that is sharp, or has little loss, is the plasmon at 14.81 eV.", "Up to 8 eV, the mean ε₂ of the transitions between bands has a local peak of 24 at 1.2 eV. For light polarised across c, the ε₂ of the transitions between bands is already over 1 at 0.3 eV, the lowest energy that is looked at, so no onset is given. A clear window, in which it stays under 1 just above the plasmon, is looked for only where the plasmon lies under 5 eV.", "At 633 nm, depending on the polarisation, it reflects 45% across c and 40% along c, a contrast of 4 points by the unrounded values.", "The absorption of a small sphere of it in water has no strong, clear peak between 0.5 and 5 eV, but rises to 59 μm² per μm³ by 5 eV. The sphere's plasmon needs ε₁ near −3.5 and a small ε₂.", "From 4.61 eV to 5.64 eV, ε₁ is negative for one polarisation and positive for another, and that is the widest of several such stretches. But to count as hyperbolic it has to be larger in size than ε₂ in both, and no such range is 0.05 eV wide. Within that stretch it comes nearest at 4.88 eV, where ε is −2.1 + 8.9i across c and 2.4 + 9.9i along c."]}, "run_times": {"this_property": ["r²SCAN single point with independent-particle optics (17 atoms, 200 k-points, 238 bands, k·p interpolation between the k-points): 5.0 min on 4 vCPUs (Intel Xeon)."]}}